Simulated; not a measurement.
{"material": "amorphous SiO₂/largely crystalline HfO₂ with an oxide layer of 75% Y and 25% Gd", "family": "dipole layers between amorphous silica and largely crystalline hafnia", "design": {"dopant": "Y", "codopant": "Gd", "share": 25}, "added_cations_1e14_per_cm2": {"Gd": 1.81, "Y": 5.44}, "method": "Learned potentials made this structure. NEP89 quenched the two films, and PET-MAD relaxed them, and then, with every mass set to 25 u, melted the middle of the stack at 5000 K, held it at 3200 K for 4.5 ps, cooled it to 1400 K in 9 ps and then to 100 K, and relaxed it. r²SCAN in VASP at 420 eV (PAW, Γ point, dipole correction) then relaxed it for up to 12 steps, towards 0.12 eV/Å. Atoms tagged 0 stayed where the potentials put them, and those tagged 2 moved as one body. A threshold shift is the vacuum step of a blank, which is the same stack with a layer of HfO₂, less this stack's. The learned potential is poor for open 4f shells, so it melted Y in place of Gd, and only the DFT relaxation tells the two apart. There Gd is trivalent, with its 4f electrons held in the core, so their levels are left out of the gap. Our DFT code has no PAW file of Eu, Gd or Yb with 4f in the core, so VASP calculated these cells. The undoped ones are our DFT code's.", "check_against_measurements": "This method missed its check: for six elements, differences between mean shifts were 0.32 V off, where 0.25 was allowed and predicting no change gives 0.44. That supports a large change's direction, and not its size. The other quantities are unchecked. Measured with Gd alone, in other stacks: about −0.35 V from a cap of unknown dose, though +0.11 V without the gate's silicon overlayer (Caraveo-Frescas et al., Applied Physics Letters, 2012). Measured with Y alone, in other stacks: −0.14 V for 0.1 nm of its oxide, and −0.22 V for 0.7 nm (Zheng et al., IEEE Transactions on Electron Devices, 2022).", "limits": "There is no silicon channel, gate metal or fixed charge, and the layer was put at the interface by hand. The potentials have no explicit long-range electrostatics. PET-MAD's energies favour large dipoles more than r²SCAN's do, so it probably exaggerates differences between layers. The slab's free faces can set its gap. The melt's height is fixed by an assumed volume for each oxide, which the added thickness mostly repeats.", "note": "This is one small glass. Its step scatters from glass to glass by 0.6 to 1.2 V, depending on the layer, so only the mean of many is a prediction. A state's shares are of its weight inside VASP's PAW spheres, and another division would give other shares.", "zero_of_the_shifts": "The blank only adds HfO₂ to HfO₂, which should shift nothing, yet its vacuum step lies 0.26 ± 0.05 V from that of the stack with no layer, for an unknown cause. So the zero of these shifts is unsure by about that much, and those from the blank were mostly more negative than the measured ones.", "threshold_shift_of_all_cells_V": {"mean": -0.417, "standard_error": 0.066, "cells": 128, "mean_from_the_stack_with_no_layer": -0.152}, "r2SCAN": {"vacuum_step_hafnia_less_silica_eV": 0.114, "slab_gap_eV": 2.872, "highest_filled_state_shares": {"O": 0.86, "Si": 0.0, "Hf": 0.01, "Y": 0.11, "Gd": 0.02}, "lowest_empty_state_shares": {"O": 0.56, "Si": 0.36, "Hf": 0.01, "Y": 0.03, "Gd": 0.04}, "threshold_shift_V": -1.343, "largest_force_left_eV_per_angstrom": 0.407, "dopants": {"Gd": {"effective_coordination_number": 3.67, "oxygen_bond_angstrom": 2.223, "share_of_its_oxygens_on_Si": 0.14, "share_of_its_oxygens_on_Hf": 0.14}, "Y": {"effective_coordination_number": 5.36, "oxygen_bond_angstrom": 2.263, "share_of_its_oxygens_on_Si": 0.12, "share_of_its_oxygens_on_Hf": 0.72}}, "Si_O_Si_bridges": 45, "oxygens_on_one_Si": 5, "O_O_bonds": 0}, "structure_from_the_learned_potentials": {"cell_angstrom": [10.5, 10.5, 29.0], "elements": "O Si O O Si Si O O O O O Si O Si O Si O O Si O O O O Si Si O Si O Si O Si O O O Si Si O O Si O O O Si O Si O Si Si Si O O O Si Si O O O Si O O O O O O O Si O O O O O O O O O Hf Hf O O O O O O O O Hf O O O O O O O Hf O O O O O O Hf Hf O O O O Hf O Hf Hf O O O Hf Hf O O O O Hf O O O Hf O Hf O O O Hf Hf Hf O Hf O Hf O Hf Hf Hf Hf O O Hf O O O O Y Y O O O O Y O Gd Y O Y Y O O Gd", "tags": "10000011001001100010110110111100101010111001000100110000111000100000101021221112222212211222121221111221111112211112122111212222222222111122111111111111111111111111", "positions_angstrom": [[8.33, 9.462, 9.49], [5.124, 1.172, 6.086], [5.323, 3.706, 8.424], [8.865, 1.651, 5.788], [7.66, 2.62, 6.307], [10.136, 1.412, 6.759], [4.816, 1.016, 12.456], [4.411, 0.456, 9.869], [8.237, 4.099, 6.055], [4.528, 6.225, 8.43], [10.056, 9.018, 11.935], [8.641, 9.618, 7.915], [7.549, 8.554, 5.064], [1.438, 1.052, 11.066], [2.347, 2.389, 11.284], [0.167, 6.698, 8.45], [8.772, 8.165, 7.213], [3.753, 8.69, 8.891], [3.164, 10.142, 9.242], [9.89, 0.076, 7.637], [1.749, 4.845, 12.234], [5.509, 7.994, 16.136], [0.75, 8.021, 7.653], [9.666, 7.53, 11.411], [9.816, 10.468, 12.66], [2.434, 0.303, 7.949], [7.238, 8.692, 10.411], [8.007, 7.64, 11.372], [2.035, 3.978, 10.886], [3.246, 4.404, 9.85], [5.025, 7.752, 8.474], [9.002, 6.321, 5.245], [6.461, 1.728, 10.243], [10.246, 2.674, 7.787], [7.956, 2.221, 11.268], [6.013, 2.256, 8.62], [8.697, 0.877, 11.826], [3.163, 4.462, 7.026], [10.235, 2.761, 9.416], [5.862, 5.739, 14.147], [6.379, 9.754, 11.284], [3.552, 1.296, 5.705], [1.809, 5.321, 6.724], [0.806, 0.705, 12.522], [9.44, 5.14, 6.273], [1.423, 5.681, 8.277], [2.34, 0.419, 6.339], [0.568, 5.428, 13.34], [8.935, 7.883, 5.605], [7.305, 10.165, 7.191], [8.777, 2.93, 10.077], [7.463, 3.792, 15.593], [4.047, 4.688, 8.418], [1.264, 8.144, 6.104], [5.156, 1.198, 7.723], [0.493, 4.634, 6.004], [6.21, 7.842, 9.533], [5.421, 0.566, 11.107], [0.651, 3.935, 10.016], [9.471, 5.82, 7.751], [0.996, 1.225, 5.934], [10.416, 8.448, 5.201], [10.014, 6.266, 12.322], [2.024, 6.709, 5.858], [6.22, 2.295, 5.595], [6.49, 9.203, 6.143], [7.465, 2.416, 7.911], [5.609, 8.139, 6.998], [10.254, 7.206, 9.919], [2.268, 9.375, 5.817], [0.305, 1.357, 9.97], [5.518, 10.246, 5.408], [4.44, 5.06, 23.886], [3.141, 5.167, 19.71], [6.924, 10.308, 22.119], [8.399, 3.309, 23.505], [9.479, 6.805, 19.735], [5.575, 8.546, 20.199], [10.441, 5.161, 16.551], [1.674, 3.306, 22.12], [4.442, 8.558, 23.883], [6.921, 3.31, 22.123], [9.646, 3.317, 21.918], [4.442, 1.558, 23.883], [8.227, 3.447, 18.246], [5.809, 5.06, 22.413], [4.399, 10.311, 21.926], [4.242, 2.269, 15.189], [8.292, 5.105, 20.203], [1.674, 6.805, 22.122], [2.0, 1.554, 23.933], [9.694, 1.561, 23.872], [8.156, 1.353, 19.765], [0.56, 5.056, 22.405], [3.66, 9.212, 14.461], [7.254, 8.56, 23.934], [1.999, 5.053, 23.935], [0.342, 1.568, 20.207], [8.279, 6.466, 17.999], [5.204, 1.594, 20.225], [1.381, 1.526, 18.248], [0.564, 8.555, 22.403], [4.395, 6.811, 21.927], [5.615, 6.525, 18.343], [0.288, 5.054, 20.227], [0.28, 3.241, 18.204], [6.996, 1.659, 18.178], [2.779, 0.008, 18.523], [9.894, 10.235, 16.2], [0.564, 1.555, 22.402], [7.254, 1.558, 23.933], [2.865, 2.842, 18.514], [5.886, 10.446, 18.258], [9.389, 10.247, 19.909], [4.303, 3.448, 19.754], [2.0, 8.557, 23.933], [3.047, 8.572, 20.106], [6.923, 6.808, 22.124], [1.676, 10.306, 22.117], [9.933, 7.014, 16.134], [8.343, 8.605, 19.642], [1.078, 6.502, 14.446], [9.692, 5.061, 23.879], [9.583, 3.425, 19.823], [9.694, 8.557, 23.874], [8.4, 6.807, 23.507], [4.394, 3.314, 21.928], [9.647, 6.81, 21.918], [7.252, 5.058, 23.936], [3.145, 3.305, 23.512], [8.4, 10.307, 23.503], [5.811, 1.558, 22.412], [9.65, 10.309, 21.918], [3.146, 10.305, 23.509], [0.33, 8.591, 20.314], [6.972, 5.056, 18.71], [2.968, 7.356, 17.93], [4.188, 6.88, 19.72], [3.146, 6.805, 23.512], [5.812, 8.559, 22.411], [4.444, 10.188, 19.751], [5.63, 4.977, 20.321], [0.357, 7.029, 18.277], [1.603, 8.672, 18.64], [8.49, 6.777, 14.735], [9.478, 10.359, 14.208], [10.128, 4.231, 13.925], [3.279, 5.261, 16.26], [1.797, 5.054, 17.894], [6.508, 7.725, 14.416], [0.863, 8.648, 16.269], [0.706, 1.405, 16.324], [7.38, 3.189, 12.331], [8.636, 8.729, 16.573], [9.518, 3.24, 16.251], [2.152, 10.205, 10.505], [5.046, 4.11, 15.713], [6.811, 8.342, 17.876], [0.091, 10.24, 18.282], [3.118, 7.489, 15.663], [7.869, 4.79, 13.779], [8.395, 1.079, 16.878], [5.66, 3.404, 18.122], [3.403, 0.751, 14.094]]}, "structure_after_r2SCAN": {"cell_angstrom": [10.5, 10.5, 29.0], "elements": "O Si O O Si Si O O O O O Si O Si O Si O O Si O O O O Si Si O Si O Si O Si O O O Si Si O O Si O O O Si O Si O Si Si Si O O O Si Si O O O Si O O O O O O O Si O O O O O O O O O Hf Hf O O O O O O O O Hf O O O O O O O Hf O O O O O O Hf Hf O O O O Hf O Hf Hf O O O Hf Hf O O O O Hf O O O Hf O Hf O O O Hf Hf Hf O Hf O Hf O Hf Hf Hf Hf O O Hf O O O O Y Y O O O O Y O Gd Y O Y Y O O Gd", "tags": "10000011001001100010110110111100101010111001000100110000111000100000101021221112222212211222121221111221111112211112122111212222222222111122111111111111111111111111", "positions_angstrom": [[8.312, 9.48, 9.485], [5.124, 1.172, 6.086], [5.323, 3.706, 8.424], [8.865, 1.651, 5.788], [7.66, 2.62, 6.307], [10.136, 1.412, 6.759], [4.742, 1.079, 12.437], [4.432, 0.457, 9.853], [8.237, 4.099, 6.055], [4.528, 6.225, 8.43], [10.069, 9.092, 11.762], [8.641, 9.618, 7.915], [7.549, 8.554, 5.064], [1.46, 1.057, 11.035], [2.378, 2.385, 11.206], [0.167, 6.698, 8.45], [8.772, 8.165, 7.213], [3.753, 8.69, 8.891], [3.174, 10.144, 9.245], [9.89, 0.076, 7.637], [1.883, 4.913, 12.093], [5.938, 8.161, 15.984], [0.75, 8.021, 7.653], [9.667, 7.582, 11.362], [9.802, 10.508, 12.549], [2.434, 0.303, 7.949], [7.219, 8.724, 10.419], [8.002, 7.67, 11.383], [2.072, 3.952, 10.812], [3.267, 4.385, 9.805], [5.025, 7.752, 8.474], [9.002, 6.321, 5.245], [6.452, 1.768, 10.244], [10.246, 2.674, 7.787], [7.932, 2.305, 11.266], [6.013, 2.256, 8.62], [8.633, 0.937, 11.816], [3.163, 4.462, 7.026], [10.239, 2.758, 9.412], [6.027, 5.874, 13.959], [6.371, 9.794, 11.288], [3.552, 1.296, 5.705], [1.809, 5.321, 6.724], [0.756, 0.774, 12.453], [9.44, 5.14, 6.273], [1.423, 5.681, 8.277], [2.34, 0.419, 6.339], [0.704, 5.455, 13.147], [8.935, 7.883, 5.605], [7.305, 10.165, 7.191], [8.779, 2.941, 10.049], [7.773, 3.99, 15.409], [4.047, 4.688, 8.418], [1.264, 8.144, 6.104], [5.156, 1.198, 7.723], [0.493, 4.634, 6.004], [6.207, 7.861, 9.537], [5.398, 0.608, 11.127], [0.662, 3.935, 9.992], [9.471, 5.82, 7.751], [0.996, 1.225, 5.934], [10.416, 8.448, 5.201], [10.079, 6.291, 12.206], [2.024, 6.709, 5.858], [6.22, 2.295, 5.595], [6.49, 9.203, 6.143], [7.465, 2.416, 7.911], [5.609, 8.139, 6.998], [10.212, 7.24, 9.87], [2.268, 9.375, 5.817], [0.332, 1.352, 9.922], [5.518, 10.246, 5.408], [5.044, 5.034, 23.417], [3.714, 5.133, 19.311], [7.529, 10.282, 21.65], [9.004, 3.283, 23.037], [10.006, 6.792, 19.331], [6.142, 8.51, 19.708], [10.78, 5.175, 16.272], [2.279, 3.28, 21.651], [5.046, 8.532, 23.414], [7.526, 3.284, 21.654], [10.251, 3.291, 21.449], [5.047, 1.533, 23.414], [8.735, 3.405, 17.879], [6.414, 5.034, 21.944], [5.004, 10.285, 21.457], [4.85, 1.963, 15.281], [8.88, 5.08, 19.746], [2.279, 6.78, 21.653], [2.604, 1.528, 23.464], [10.299, 1.535, 23.403], [8.744, 1.325, 19.354], [1.165, 5.03, 21.936], [4.321, 8.93, 14.108], [7.858, 8.534, 23.465], [2.603, 5.027, 23.466], [0.938, 1.552, 19.773], [8.797, 6.482, 17.609], [5.816, 1.57, 19.766], [1.99, 1.483, 17.8], [1.168, 8.529, 21.934], [5.0, 6.785, 21.459], [6.124, 6.425, 17.88], [0.878, 4.981, 19.717], [0.774, 3.096, 17.685], [7.518, 1.648, 17.818], [3.375, -0.036, 18.064], [10.424, 10.242, 15.898], [1.169, 1.529, 21.933], [7.859, 1.532, 23.464], [3.392, 2.815, 18.173], [6.472, 10.439, 17.851], [9.958, 10.221, 19.481], [4.859, 3.432, 19.355], [2.604, 8.531, 23.465], [3.636, 8.556, 19.652], [7.528, 6.782, 21.655], [2.281, 10.28, 21.648], [10.268, 7.042, 15.868], [8.916, 8.569, 19.338], [1.26, 6.535, 14.198], [10.297, 5.035, 23.41], [10.149, 3.36, 19.372], [10.299, 8.531, 23.405], [9.005, 6.781, 23.038], [4.999, 3.288, 21.459], [10.251, 6.784, 21.449], [7.857, 5.032, 23.467], [3.749, 3.279, 23.043], [9.005, 10.281, 23.035], [6.416, 1.532, 21.943], [10.254, 10.283, 21.449], [3.751, 10.279, 23.04], [0.926, 8.589, 19.875], [7.525, 5.023, 18.264], [3.435, 7.25, 17.547], [4.732, 6.838, 19.267], [3.751, 6.779, 23.043], [6.417, 8.533, 21.942], [5.024, 10.167, 19.303], [6.22, 4.938, 19.876], [0.851, 7.061, 17.871], [2.17, 8.657, 18.236], [8.688, 6.979, 14.544], [9.536, 10.273, 14.084], [10.291, 4.23, 13.685], [3.533, 5.137, 15.875], [2.174, 5.016, 17.622], [6.55, 7.944, 14.124], [1.378, 8.634, 15.856], [1.558, 1.129, 15.817], [7.358, 3.351, 12.259], [9.259, 8.796, 16.494], [9.839, 3.315, 15.855], [2.167, 10.197, 10.505], [5.366, 4.02, 15.515], [7.338, 8.316, 17.58], [0.69, 10.262, 17.892], [3.41, 7.307, 15.289], [8.021, 5.042, 13.594], [8.988, 1.152, 16.521], [6.175, 3.377, 17.735], [3.686, 0.509, 14.389]]}, "run_times": ["melt and quench of 2 cells with the learned potential PET-MAD, 64 runs (164 atoms): 2,762 to 4,802 s each on 4 vCPUs (AMD EPYC, Intel Xeon).", "r²SCAN relaxation in VASP, 128 runs (164 atoms): 996 to 7,577 s each on 16 vCPUs (AMD EPYC, Intel Xeon).", "HSE06 single point in VASP, 4 runs (164 atoms): 1,537 to 2,194 s each on 16 vCPUs (AMD EPYC, Intel Xeon)."]}